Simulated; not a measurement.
{"formula": "Y4Mg5In", "space_group": "C2/m", "property": "electric field gradients and quadrupole couplings", "method": {"name": "r²SCAN", "program": "dft", "known_error": "In our tests on 74 crystals, none a known magnet or with a U, 83 quadrupole couplings lay typically 10% from the measured ones, but small ones can be far off, and in four salts with nearly degenerate d orbitals Fe's Mössbauer splittings were mostly 1.6 to 3 times too large."}, "notes": ["The gradients are for atoms at rest. Vzz is the tensor's principal value of largest size. A coupling is the size of eQVzz/h, for the isotope's tabulated quadrupole moment Q (Stone, IAEA, INDC(NDS)-0833, 2021). A site's number counts its element's sites in the structure's order.", "Spin–orbit coupling is left out, which can move the gradients at and beside In. In our tests it moved some heavy elements' by next to nothing, and Bi's in Bi₂Se₃ by over half.", "The gradients are those of the magnetic state, whose order, uneven filling of the orbitals or slight distortion can give a site a gradient or an asymmetry that the structure's symmetry forbids. Where it makes a site's atoms differ, the largest is given. An NQR line leaves out the hyperfine field of that order, which would split it."], "caution": "The crystal's structure or ground state is in some doubt; see the notes after the results.", "values": {"sites": {"Y1": {"Vzz_1e21_V_per_m2": -3.68, "asymmetry": 0.1}, "Y2": {"Vzz_1e21_V_per_m2": 2.72, "asymmetry": 0.76}, "Mg1": {"Vzz_1e21_V_per_m2": 0.8, "asymmetry": 0.37, "isotope": "25Mg", "quadrupole_coupling_size_MHz": 3.85, "highest_NQR_line_MHz": 1.13}, "Mg2": {"Vzz_1e21_V_per_m2": 0.64, "asymmetry": 0.51, "isotope": "25Mg", "quadrupole_coupling_size_MHz": 3.08, "highest_NQR_line_MHz": 0.884}, "Mg3": {"Vzz_1e21_V_per_m2": 0.47, "asymmetry": 0.76, "isotope": "25Mg", "quadrupole_coupling_size_MHz": 2.25, "highest_NQR_line_MHz": 0.619}, "In": {"Vzz_1e21_V_per_m2": 10.3, "asymmetry": 0.27, "Vzz_axis": "along c (towards a neighbouring Mg)", "isotope": "115In", "quadrupole_coupling_size_MHz": 192, "highest_NQR_line_MHz": 31.8}}}, "structure": {"cell": {"a": 15.732, "b": 5.277, "c": 6.571, "beta": 105.23}, "sites": [["Y", "4i", 0.1936, 0, 0.8055], ["Y", "4i", 0.4023, 0, 0.6081], ["Mg", "2a", 0, 0, 0], ["Mg", "4i", 0.2003, 0, 0.3015], ["Mg", "4i", 0.4009, 0, 0.0867], ["In", "2c", 0, 0, 0.5]], "relaxed_in": "r²SCAN", "starting_structure": "a calculated one from the Alexandria database"}, "ground_state": {"method": "r²SCAN", "program": "dft", "energy_above_hull_meV_per_atom": 23, "magnetic_order": "ferromagnetic", "kind_of_order_is_decided_in_this_method": false}, "notes_on_the_results": {"notes": ["By Löwdin's projections, In's p orbital along the axis of Vzz holds 1.01 electrons, and the two across it 1.06 each on average. These counts move charge from anions to cations, so they compare only between sites with like neighbours, and to about 0.03 electron. In our tests an imbalance of under 0.2 electron followed the gradient poorly.", "At Y1, Y2, Mg1, Mg2 and Mg3, a coarser mesh of k-points may change the gradient by up to a quarter, or by 0.04 × 10²¹ V/m² where it is small.", "The remaining notes are on the crystal's structure and ground state.", "The magnetic order is undecided, since the lowest states are too close to rank with confidence. DFT often gives a metal weak moments that the real one lacks, so this one's may not be real."]}, "run_times": {"this_property": ["r²SCAN single point with electric field gradients, 2 runs (10 atoms, spin-polarised): 65 s (768 k-points) and 1.8 min (1,600 k-points) on 16 vCPUs (AMD EPYC).", "r²SCAN single point (10 atoms, 384 k-points, spin-polarised): 53 s on 16 vCPUs (AMD EPYC).", "Together these used 61 vCPU-minutes."]}}